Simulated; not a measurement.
{"formula": "Mn2Fe3Ga3", "space_group": "Pmmm", "property": "plasma frequency and Fermi velocity", "method": {"name": "r²SCAN", "program": "The DFT code and BoltzTraP2 26.3.1", "known_error": "In our tests on 28 metals, its plasma frequencies missed the measured ones by 13% in the median and were mostly too high, most of all in the magnets Fe and FeSn, at 1.7 and 2.6 times the measured."}, "notes": ["BoltzTraP2 interpolated the bands from 847 irreducible k-points. The sums over the Fermi surface are at 300 K, without spin–orbit coupling. The plasma frequency is Drude's, unscreened. All electrons are taken to have one mean free path λ, which isn't calculated. Correlations that make electrons heavier are left out.", "These are the figures of the magnetic order that is given, and can change much with that order.", "The remaining notes are on the crystal's structure and ground state.", "r²SCAN puts the magnetic metals Cr, Fe and Co too low in energy beside many of their compounds, so one that has been made can seem unstable, most of all where that element is among its competing phases.", "r²SCAN can give a metal moments that are too large, or that the real one lacks, and can choose the wrong order."], "values": {"plasma_frequency_eV": 4.59, "rms_fermi_velocity_1e5_m_per_s": 4.58, "resistivity_times_mean_free_path_1e-16_ohm_m2": 13.0, "lowest_plasma_frequency_eV": 3.96, "highest_plasma_frequency_eV": 5.41, "resistivity_times_mean_free_path_along_best_axis_1e-16_ohm_m2": 10.5, "resistivity_times_mean_free_path_along_worst_axis_1e-16_ohm_m2": 15.9, "spin_polarisation_of_current_percent": 66}, "structure": {"cell": {"a": 3.697, "b": 3.632, "c": 7.712}, "sites": [["Mn", "2q", 0, 0, 0.2509], ["Fe", "1b", 0.5, 0, 0], ["Fe", "1e", 0, 0.5, 0], ["Fe", "1g", 0, 0.5, 0.5], ["Ga", "1d", 0.5, 0, 0.5], ["Ga", "2t", 0.5, 0.5, 0.2375]], "relaxed_in": "r²SCAN", "starting_structure": "a calculated one from the Alexandria database"}, "ground_state": {"method": "r²SCAN", "program": "dft", "energy_above_hull_meV_per_atom": 47, "magnetic_order": "ferromagnetic"}, "notes_on_the_results": {"notes": ["The plasma frequency is 5.41 eV along a, 4.27 along b and 3.96 along c, with a root mean square of 4.59.", "The resistivity times λ is 10.5 × 10⁻¹⁶ Ω m² along a, 13.9 along b and 15.9 along c, with a harmonic mean of 13.0.", "The mean plasma frequency is 4.18 eV for the majority spin and 1.89 eV for the minority spin, which add in squares. In these sums the two spins have 0.20 and 0.30 states per eV and atom, with root-mean-square velocities of 6.66 and 2.42 × 10⁵ m/s. With one relaxation time, the current's spin polarisation is 66%, in favour of the majority spin."]}, "run_times": {"this_property": ["r²SCAN single point with band energies, 6 runs (8 atoms, 880 k-points, spin-polarised): from 14 s (bands at 322 k-points) to 25 s (bands at 320 k-points) on 16 vCPUs (AMD EPYC), summing to 1.8 min.", "BoltzTraP2, band interpolation and Boltzmann transport, 3 runs (8 atoms): from 13 s (10 bands, 140 irreducible k-points) to 16 s (11 bands, 847 irreducible k-points) on 4 vCPUs (AMD EPYC), summing to 43 s.", "Together these used 32 vCPU-minutes."]}}